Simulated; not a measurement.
{"formula": "CoS2", "space_group": "Pa-3", "property": "relaxed structure and ground state", "method": {"name": "PBE+U (U = 3.32 eV on Co)", "program": "dft", "in_general": "The crystal is relaxed with density functional theory in a plane-wave PAW code, using PBE+U, with spin. That is PBE, a GGA functional, with Dudarev's U of 2.4 eV on V, 2.8 eV on Cr, 3.9 eV on Mn, 3.5 eV on Fe, 3.32 eV on Co, 6.2 eV on Ni, 4.38 eV on Mo and 6.2 eV on W. DFT starts from a learned potential's guess (PET-MAD or PET-OMat) where that lies near the starting structure, and from the starting structure too where the guess goes far. A few collinear magnetic orders are tried wherever a moment survives, and the relaxation keeps the starting symmetry unless such an order, or an order of the orbitals, lowers it. All this is at 0 K, for perfectly ordered crystals, without zero-point energy, spin–orbit coupling or long-range dispersion forces. Each U acts on the metal's d orbitals, made orthogonal to its neighbours' orbitals. The values are those that Wang et al. use (2021, Sci. Rep. 11, 15496), but we refitted V's, Cr's and Fe's to measured enthalpies, since theirs act on other orbitals and are too strong on these. With a U the d electrons can settle in several states. So where a magnetic ion's electrons have a choice of orbitals, or a magnet has little or no gap, the DFT code searches for the lowest state within the cell. Where its orbitals have less symmetry than the crystal, the atoms are free to follow.", "caveats": ["The U was chosen for oxides and halides, and favours moments. In our tests of r²SCAN+U the alloy FeAl, which has no magnetic order, got 2.7 μB on Fe."]}, "notes": ["The U was chosen for oxides and halides, and favours moments. In our tests of r²SCAN+U the alloy FeAl, which has no magnetic order, got 2.7 μB on Fe."], "caution": "Some of these results are doubtful; see the notes after them.", "structure": {"cell": {"a": 5.618}, "sites": [["Co", "4a", 0, 0, 0], ["S", "8c", 0.3927, 0.3927, 0.3927]], "relaxed_in": "PBE+U (U = 3.32 eV on Co)", "starting_structure": "a measured one from the Crystallography Open Database", "before_relaxation": {"space_group": "Pa-3", "cell": {"a": 5.538}, "sites": [["Co", "4a", 0, 0, 0], ["S", "8c", 0.3899, 0.3899, 0.3899]]}}, "values": {"volume_Å3_per_atom": 14.78, "density_g_per_cm3": 4.61, "band_gap_eV": 0.0, "magnetic_order": "ferromagnetic", "net_spin_moment_μB_per_formula_unit": 1.0, "largest_atomic_spin_moment_μB": 1.24}, "measured": ["Measured at an unlisted temperature: a = 5.538 Å (Nowack et al., Acta Crystallographica B, 1991; COD 9007682). The relaxed volume is 4.4% larger. In the measured cell, the relaxed fractional coordinates put every atom within 0.03 Å of its measured place."], "notes_on_the_results": {"notes": ["Relaxed CoS₂: space group Pa-3, 12 atoms in the primitive cell, 14.78 Å³ per atom, 4.61 g/cm³", "Neighbours: Co has 6 S at 2.37 Å [CoS₆ octahedron, angles 86 to 94°]. S has 1 S at 2.09 Å and 3 Co at 2.37 Å. The shortest Co–Co distance is 3.97 Å.", "Formation energy: not given, since in PBE+U it is measured from an energy of Co fitted to oxides and halides, which may not hold here. In our tests in r²SCAN+U such fitted energies put FeS₂, MoS₂, VN, WC and NiAl 0.3 to 0.6 eV per atom above their measured enthalpies.", "Energy above competing phases: not given, for the same reason.", "Magnetism: ferromagnetic, with a net moment of 1.00 μB per formula unit (μ₀M = 0.263 T). The moments within atomic spheres, whose radii are about 0.4 of each atom's shortest bond and so grow with it, are Co 1.24, S −0.07 μB.", "This is the lowest state found from 13 collinear starts. On the structure relaxed from parallel spins, rougher runs with fewer k-points give the states these energies in meV per Co, by the share of Co–Co pairs that are opposed: parallel, 0; 1/3 at 3.97 Å and 1/3 at 5.62 Å, +58; 1/4 at 3.97 Å and half at 5.62 Å, +62; 2/3 at 3.97 Å and none at 5.62 Å, +95. With each relaxed and with the full k-points, the best other state of short period lies 62 meV per Co higher. An order that turns over less often, as with two layers up and two down, or unevenly, as with one spin in four, lies closer to parallel spins, at +45 meV per Co with the full k-points, but isn't counted as the best other state. The list leaves out further states, from +98 up.", "The Co ions lie on a symmetry axis with their d level partly filled, and no run started from a Jahn–Teller distortion that alternates from ion to ion. So PBE+U could have missed a gap that needs such a distortion, or an order of the orbitals or charges.", "Occupations of the d shells' natural orbitals, out of 1 for each spin, with U = 3.32 eV on Co: Co, majority 0.96 × 2, 0.95, 0.84 × 2 and minority 0.96, 0.94 × 2, 0.22 × 2.", "These electrons may settle in several states, and this is the lowest that a search found in this cell.", "Band gap (PBE+U): none, so it is a metal. Its electrons could fill whole bands, but these overlap the next by at least 1.31 eV. The density of states at the Fermi level, averaged over about 0.1 eV, is 0.30 per eV per atom. Its spin polarisation is 100%, in favour of the majority spin. It is a half-metal: the minority spin has a gap of 2.36 eV, with the Fermi level 1.22 eV above the gap's lower edge."], "on_the_method": {"caveats": ["Formation energy: not given, since in PBE+U it is measured from an energy of Co fitted to oxides and halides, which may not hold here. In our tests in r²SCAN+U such fitted energies put FeS₂, MoS₂, VN, WC and NiAl 0.3 to 0.6 eV per atom above their measured enthalpies."]}}, "run_times": {"this_calculation": ["PBE+U single point, 26 runs (12 atoms): from 5 s (32 k-points, spin-polarised, light settings) to 72 s (500 k-points, spin-polarised) on 4 vCPUs (Intel Xeon), summing to 17 min.", "PBE+U single point, 13 runs (spin-polarised): from 7 s (24 atoms, 5×5×5 k-mesh, light settings) to 79 s (24 atoms, 252 k-points) on 16 vCPUs, summing to 5.7 min.", "PBE+U search for the lowest filling of the orbitals, 3 runs (12 atoms, 3×3×3 k-mesh, spin-polarised, light settings): 7 s to 1.9 min each on 4 vCPUs (Intel Xeon), summing to 3.0 min.", "PBE+U relaxation, 5 runs (spin-polarised): from 24 s (12 atoms, 250 k-points, 6 steps) to 7.2 min (24 atoms, 144 k-points, 20 steps) on 16 vCPUs (AMD EPYC), summing to 13 min.", "PBE+U single point with band energies (12 atoms, 500 k-points, bands at 98 k-points, spin-polarised): 11 s on 16 vCPUs (AMD EPYC).", "PBE+U single point with band energies (12 atoms, 500 k-points, bands at 18 k-points, spin-polarised): 45 s on 4 vCPUs (Intel Xeon).", "Together these used 6.3 vCPU-hours."]}}